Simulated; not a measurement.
{"formula": "KCu3S2", "space_group": "C2/m", "property": "relaxed structure and ground state", "method": {"name": "vdW-DF-cx", "program": "VASP 6.6.1", "in_general": "The crystal is relaxed with density functional theory in VASP, a plane-wave PAW code, using vdW-DF-cx, a nonlocal van der Waals functional, with spin. DFT starts from a learned potential's guess (PET-MAD or PET-OMat) where that lies near the starting structure, and from the starting structure too where the guess goes far. A few collinear magnetic orders are tried wherever a moment survives, and the relaxation keeps the starting symmetry unless such an order lowers it. All this is at 0 K, for perfectly ordered crystals, without zero-point energy, spin–orbit coupling or a Hubbard U. VASP gives the energies, forces and stresses, and our own optimiser moves the atoms and the cell, with the stress corrected for the finite cutoff."}, "values": {"volume_Å3_per_atom": 17.36, "density_g_per_cm3": 4.69, "formation_energy_eV_per_atom": -0.511, "band_gap_eV": 0.51, "least_direct_gap_eV": 0.57, "magnetic_order": "none"}, "structure": {"cell": {"a": 14.429, "b": 3.847, "c": 8.154, "beta": 113}, "sites": [["K", "4i", 0.1356, 0, 0.0452], ["Cu", "4i", 0.0624, 0, 0.4086], ["Cu", "4i", 0.3105, 0, 0.5766], ["Cu", "4i", 0.4077, 0, 0.3613], ["S", "4i", 0.1936, 0, 0.6917], ["S", "4i", 0.4778, 0, 0.7662]], "relaxed_in": "vdW-DF-cx", "starting_structure": "a measured one from the Crystallography Open Database", "before_relaxation": {"space_group": "C2/m", "cell": {"a": 14.773, "b": 3.946, "c": 8.182, "beta": 113.5}, "sites": [["K", "4i", 0.1346, 0, 0.0433], ["Cu", "4i", 0.0606, 0, 0.4021], ["Cu", "4i", 0.3116, 0, 0.5735], ["Cu", "4i", 0.4036, 0, 0.3564], ["S", "4i", 0.1953, 0, 0.6847], ["S", "4i", 0.4796, 0, 0.7605]]}}, "measured": ["Measured at an unlisted temperature: a = 14.773 Å, b = 3.946 Å, c = 8.182 Å and β = 113.50° (Zeitschrift für Naturforschung B 32, 11, 1977; COD 7221193). The relaxed volume is 4.8% smaller. In the measured cell, the relaxed fractional coordinates put every atom within 0.08 Å of its measured place."], "notes_on_the_results": {"notes": ["Relaxed KCu₃S₂: space group C2/m, 12 atoms in the primitive cell, 17.36 Å³ per atom, 4.69 g/cm³", "Neighbours: K has 7 S at 3.16 to 3.30 Å. Cu1 has 3 S (2 at 2.33 and 1 at 2.35 Å) and 7 Cu at 2.60 to 2.86 Å. Cu2 has 2 S at 2.23 and 2.30 Å (119° apart) and 5 Cu (2 at 2.57, 2 at 2.63 and 1 at 2.64 Å) [2 more S at 2.90 Å]. Cu3 has 3 S (1 at 2.27 and 2 at 2.35 Å) and 6 Cu at 2.60 to 2.86 Å [1 more S at 3.05 Å]. S1 has 4 Cu (1 at 2.23 and 3 at 2.35 Å) and 3 K (2 at 3.20 and 1 at 3.30 Å). S2 has 4 Cu (1 at 2.27, 1 at 2.30 and 2 at 2.33 Å) and 4 K (2 at 3.16 and 2 at 3.27 Å) [SCu₄K₄ square antiprism]. The shortest K–Cu distance is 3.46 Å and K–K 3.69 Å.", "Formation energy: −0.511 eV per atom, from bcc K (space group Im-3m), fcc Cu (space group Fm-3m) and orthorhombic S₈ (space group Fddd).", "Magnetism: no moments survive from a start with parallel spins.", "Band gap (vdW-DF-cx): 0.51 eV, indirect, from the zone-boundary point k = (1, 0, −0.5) to Γ. The least direct gap is 0.57 eV, at Γ. Here k is in the reciprocal axes of the conventional cell."]}, "run_times": {"this_calculation": ["VASP, vdW-DF-cx single point, 3 runs (12 atoms): from 57 s (24 k-points, spin-polarised, light settings) to 2.4 min (108 k-points) on 16 vCPUs, summing to 5.4 min.", "The learned potential PET-OMat, finite-difference Hessian to precondition DFT's relaxation (12 atoms): 10 s on 4 vCPUs (Intel Xeon).", "VASP, vdW-DF-cx relaxation (12 atoms, 48 k-points, 4 steps): 2.7 min on 16 vCPUs (AMD EPYC).", "VASP, vdW-DF-cx single point with band energies (12 atoms, 108 k-points, bands at 203 k-points): 5.9 min on 16 vCPUs (AMD EPYC).", "Together these used 3.7 vCPU-hours."]}}